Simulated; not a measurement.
{"formula": "ZrV3O9", "space_group": "Cc", "property": "infrared spectrum", "method": {"name": "r²SCAN+U (U = 1 eV on V), from the harmonic vibrations at Γ and the Born charges, with those charges from Berry phases, and with the electronic permittivity in HSE06", "program": "dft", "known_error": "In our tests of r²SCAN on 200 measured infrared and Raman lines of 41 crystals, half of the frequencies were within 1.6% and nine in ten within 7%, soft ones worst, but no intensity was compared with a measurement; none of those tests was on a magnet."}, "notes": ["In our tests HSE06's electronic permittivity was 5% below the measured one in MnO, and 7 to 25% below PBEsol+U's in four oxides.", "By symmetry, the optical modes are 37A′ + 38A″, seen in both Raman and infrared spectra.", "Only a few kinds of bond are examined in naming a mode's motion, so it may also stretch others.", "The lines are at their harmonic, transverse frequencies. Stability away from Γ wasn't calculated. Intensities are areas, averaged over directions and for a mole of the formula as it's written. A relative one has the largest as 100. Brackets give the direction of the field that is absorbed. Only the main shares of the kinetic energy are given.", "The remaining notes are on the crystal's structure and ground state.", "r²SCAN+U can choose the wrong magnetic order, or give one to a crystal that really has none.", "A U can give moments to a compound with one d electron that really has none, as it does the metal SrVO₃, and VO₂, whose ions really pair."], "caution": "Some of these results are doubtful; see the notes after them.", "values": {"infrared_active_lines": 75, "strongest_line_cm-1": 746, "its_intensity_km_per_mol": 2589, "total_intensity_km_per_mol": 24575, "highest_polar_longitudinal_frequency_cm-1": 1018, "lines": [{"frequency_cm-1": 51, "symmetry": "A′ (⊥ b)", "relative_intensity": 0, "raman_active": true, "kinetic_energy": "O 75%"}, {"frequency_cm-1": 60, "symmetry": "A″ (∥ b)", "relative_intensity": 0, "raman_active": true, "kinetic_energy": "O 59%, V 41%"}, {"frequency_cm-1": 67, "symmetry": "A′ (⊥ b)", "relative_intensity": 0, "raman_active": true, "kinetic_energy": "O 66%, V 26%"}, {"frequency_cm-1": 72, "symmetry": "A″ (∥ b)", "relative_intensity": 0, "raman_active": true, "kinetic_energy": "O 65%, V 19%, Zr 17%"}, {"frequency_cm-1": 78, "symmetry": "A″ (∥ b)", "relative_intensity": 0, "raman_active": true, "kinetic_energy": "O 81%"}, {"frequency_cm-1": 81, "symmetry": "A″ (∥ b)", "relative_intensity": 0, "raman_active": true, "kinetic_energy": "O 47%, V 46%"}, {"frequency_cm-1": 94, "symmetry": "A′ (⊥ b)", "relative_intensity": 2, "raman_active": true, "kinetic_energy": "O 55%, V 34%"}, {"frequency_cm-1": 112, "symmetry": "A″ (∥ b)", "relative_intensity": 0, "raman_active": true, "kinetic_energy": "O 75%"}, {"frequency_cm-1": 113, "symmetry": "A′ (⊥ b)", "relative_intensity": 4, "raman_active": true, "kinetic_energy": "O 65%, Zr 19%, V 17%"}, {"frequency_cm-1": 121, "symmetry": "A″ (∥ b)", "relative_intensity": 1, "raman_active": true, "kinetic_energy": "O 53%, Zr 36%"}, {"frequency_cm-1": 130, "symmetry": "A′ (⊥ b)", "relative_intensity": 0, "raman_active": true, "kinetic_energy": "O 77%"}, {"frequency_cm-1": 143, "symmetry": "A′ (⊥ b)", "relative_intensity": 2, "raman_active": true, "kinetic_energy": "O 85%"}, {"frequency_cm-1": 144, "symmetry": "A″ (∥ b)", "relative_intensity": 0, "raman_active": true, "kinetic_energy": "O 77%, V 20%"}, {"frequency_cm-1": 146, "symmetry": "A′ (⊥ b)", "relative_intensity": 0, "raman_active": true, "kinetic_energy": "O 60%, V 40%"}, {"frequency_cm-1": 155, "symmetry": "A′ (⊥ b)", "relative_intensity": 1, "raman_active": true, "kinetic_energy": "O 51%, Zr 45%"}, {"frequency_cm-1": 167, "symmetry": "A″ (∥ b)", "relative_intensity": 0, "raman_active": true, "kinetic_energy": "O 71%, V 28%"}, {"frequency_cm-1": 169, "symmetry": "A″ (∥ b)", "relative_intensity": 0, "raman_active": true, "kinetic_energy": "O 49%, Zr 45%"}, {"frequency_cm-1": 175, "symmetry": "A″ (∥ b)", "relative_intensity": 0, "raman_active": true, "kinetic_energy": "O 73%, V 26%"}, {"frequency_cm-1": 192, "symmetry": "A′ (⊥ b)", "relative_intensity": 6, "raman_active": true, "kinetic_energy": "O 65%, V 24%"}, {"frequency_cm-1": 195, "symmetry": "A′ (⊥ b)", "relative_intensity": 11, "raman_active": true, "kinetic_energy": "O 59%, Zr 24%, V 18%"}, {"frequency_cm-1": 199, "symmetry": "A″ (∥ b)", "relative_intensity": 8, "raman_active": true, "kinetic_energy": "O 67%, Zr 21%"}, {"frequency_cm-1": 209, "symmetry": "A′ (⊥ b)", "relative_intensity": 1, "raman_active": true, "kinetic_energy": "O 71%, V 28%"}, {"frequency_cm-1": 222, "symmetry": "A′ (⊥ b)", "relative_intensity": 17, "raman_active": true, "kinetic_energy": "O 60%, Zr 21%, V 19%"}, {"frequency_cm-1": 223, "symmetry": "A″ (∥ b)", "relative_intensity": 0, "raman_active": true, "kinetic_energy": "O 80%, V 17%"}, {"frequency_cm-1": 227, "symmetry": "A″ (∥ b)", "relative_intensity": 26, "raman_active": true, "kinetic_energy": "O 47%, Zr 40%"}, {"frequency_cm-1": 231, "symmetry": "A′ (⊥ b)", "relative_intensity": 5, "raman_active": true, "kinetic_energy": "O 76%, V 20%"}, {"frequency_cm-1": 240, "symmetry": "A″ (∥ b)", "relative_intensity": 0, "raman_active": true, "kinetic_energy": "O 77%"}, {"frequency_cm-1": 248, "symmetry": "A″ (∥ b)", "relative_intensity": 0, "raman_active": true, "kinetic_energy": "O 78%, V 15%"}, {"frequency_cm-1": 251, "symmetry": "A′ (⊥ b)", "relative_intensity": 6, "raman_active": true, "kinetic_energy": "O 72%, V 19%"}, {"frequency_cm-1": 260, "symmetry": "A′ (⊥ b)", "relative_intensity": 27, "raman_active": true, "kinetic_energy": "O 74%, Zr 17%"}, {"frequency_cm-1": 269, "symmetry": "A″ (∥ b)", "relative_intensity": 1, "raman_active": true, "kinetic_energy": "O 77%, V 23%"}, {"frequency_cm-1": 279, "symmetry": "A′ (⊥ b)", "relative_intensity": 3, "raman_active": true, "kinetic_energy": "O 89%"}, {"frequency_cm-1": 283, "symmetry": "A″ (∥ b)", "relative_intensity": 0, "raman_active": true, "kinetic_energy": "O 76%, V 21%"}, {"frequency_cm-1": 288, "symmetry": "A′ (⊥ b)", "relative_intensity": 1, "raman_active": true, "kinetic_energy": "O 85%"}, {"frequency_cm-1": 301, "symmetry": "A″ (∥ b)", "relative_intensity": 9, "raman_active": true, "kinetic_energy": "O 76%, V 20%"}, {"frequency_cm-1": 304, "symmetry": "A′ (⊥ b)", "relative_intensity": 2, "raman_active": true, "kinetic_energy": "O 79%"}, {"frequency_cm-1": 307, "symmetry": "A″ (∥ b)", "relative_intensity": 0, "raman_active": true, "kinetic_energy": "O 83%"}, {"frequency_cm-1": 310, "symmetry": "A″ (∥ b)", "relative_intensity": 8, "raman_active": true, "kinetic_energy": "O 86%"}, {"frequency_cm-1": 320, "symmetry": "A′ (⊥ b)", "relative_intensity": 0, "raman_active": true, "kinetic_energy": "O 94%"}, {"frequency_cm-1": 322, "symmetry": "A″ (∥ b)", "relative_intensity": 1, "raman_active": true, "kinetic_energy": "O 89%"}, {"frequency_cm-1": 329, "symmetry": "A′ (⊥ b)", "relative_intensity": 12, "raman_active": true, "kinetic_energy": "O 87%"}, {"frequency_cm-1": 342, "symmetry": "A′ (⊥ b)", "relative_intensity": 4, "raman_active": true, "kinetic_energy": "O 72%, V 17%"}, {"frequency_cm-1": 347, "symmetry": "A″ (∥ b)", "relative_intensity": 1, "raman_active": true, "kinetic_energy": "O 76%"}, {"frequency_cm-1": 356, "symmetry": "A″ (∥ b)", "relative_intensity": 4, "raman_active": true, "kinetic_energy": "O 69%, V 27%"}, {"frequency_cm-1": 360, "symmetry": "A′ (⊥ b)", "relative_intensity": 14, "raman_active": true, "kinetic_energy": "O 66%, V 27%"}, {"frequency_cm-1": 364, "symmetry": "A″ (∥ b)", "relative_intensity": 3, "raman_active": true, "kinetic_energy": "O 70%, V 20%"}, {"frequency_cm-1": 368, "symmetry": "A′ (⊥ b)", "relative_intensity": 8, "raman_active": true, "kinetic_energy": "O 79%, V 18%"}, {"frequency_cm-1": 369, "symmetry": "A″ (∥ b)", "relative_intensity": 13, "raman_active": true, "kinetic_energy": "O 79%"}, {"frequency_cm-1": 370, "symmetry": "A′ (⊥ b)", "relative_intensity": 12, "raman_active": true, "kinetic_energy": "O 75%, V 18%"}, {"frequency_cm-1": 380, "symmetry": "A′ (⊥ b)", "relative_intensity": 1, "raman_active": true, "kinetic_energy": "O 83%, V 17%"}, {"frequency_cm-1": 424, "symmetry": "A″ (∥ b)", "relative_intensity": 0, "raman_active": true, "kinetic_energy": "O 65%, V 34%"}, {"frequency_cm-1": 446, "symmetry": "A″ (∥ b)", "relative_intensity": 15, "raman_active": true, "kinetic_energy": "O 51%, V 46%"}, {"frequency_cm-1": 451, "symmetry": "A′ (⊥ b)", "relative_intensity": 0, "raman_active": true, "kinetic_energy": "V 51%, O 48%"}, {"frequency_cm-1": 463, "symmetry": "A″ (∥ b)", "relative_intensity": 4, "raman_active": true, "kinetic_energy": "V 64%, O 36%"}, {"frequency_cm-1": 470, "symmetry": "A′ (⊥ b)", "relative_intensity": 1, "raman_active": true, "kinetic_energy": "V 70%, O 30%"}, {"frequency_cm-1": 536, "symmetry": "A′ (⊥ b)", "relative_intensity": 6, "raman_active": true, "kinetic_energy": "V 55%, O 45%"}, {"frequency_cm-1": 551, "symmetry": "A″ (∥ b)", "relative_intensity": 3, "raman_active": true, "kinetic_energy": "V 59%, O 41%"}, {"frequency_cm-1": 722, "symmetry": "A′ (⊥ b)", "relative_intensity": 96, "raman_active": true, "kinetic_energy": "O 74%, V 26%", "motion": "stretches V–O"}, {"frequency_cm-1": 725, "symmetry": "A″ (∥ b)", "relative_intensity": 35, "raman_active": true, "kinetic_energy": "O 78%, V 22%", "motion": "stretches V–O"}, {"frequency_cm-1": 746, "symmetry": "A″ (∥ b)", "relative_intensity": 100, "raman_active": true, "kinetic_energy": "O 72%, V 28%", "motion": "stretches V–O"}, {"frequency_cm-1": 748, "symmetry": "A′ (⊥ b)", "relative_intensity": 80, "raman_active": true, "kinetic_energy": "O 72%, V 28%", "motion": "stretches V–O"}, {"frequency_cm-1": 758, "symmetry": "A′ (⊥ b)", "relative_intensity": 46, "raman_active": true, "kinetic_energy": "O 68%, V 31%", "motion": "stretches V–O"}, {"frequency_cm-1": 773, "symmetry": "A″ (∥ b)", "relative_intensity": 17, "raman_active": true, "kinetic_energy": "O 65%, V 34%", "motion": "stretches V–O"}, {"frequency_cm-1": 789, "symmetry": "A′ (⊥ b)", "relative_intensity": 63, "raman_active": true, "kinetic_energy": "O 76%, V 24%", "motion": "stretches V–O"}, {"frequency_cm-1": 791, "symmetry": "A′ (⊥ b)", "relative_intensity": 89, "raman_active": true, "kinetic_energy": "O 67%, V 32%", "motion": "stretches V–O"}, {"frequency_cm-1": 792, "symmetry": "A″ (∥ b)", "relative_intensity": 24, "raman_active": true, "kinetic_energy": "O 80%, V 20%", "motion": "stretches V–O"}, {"frequency_cm-1": 808, "symmetry": "A″ (∥ b)", "relative_intensity": 33, "raman_active": true, "kinetic_energy": "O 64%, V 35%", "motion": "stretches V–O"}, {"frequency_cm-1": 815, "symmetry": "A′ (⊥ b)", "relative_intensity": 51, "raman_active": true, "kinetic_energy": "O 64%, V 35%", "motion": "stretches V–O"}, {"frequency_cm-1": 820, "symmetry": "A″ (∥ b)", "relative_intensity": 32, "raman_active": true, "kinetic_energy": "O 76%, V 24%", "motion": "stretches V–O"}, {"frequency_cm-1": 821, "symmetry": "A′ (⊥ b)", "relative_intensity": 28, "raman_active": true, "kinetic_energy": "O 78%, V 22%", "motion": "stretches V–O"}, {"frequency_cm-1": 901, "symmetry": "A″ (∥ b)", "relative_intensity": 0, "raman_active": true, "kinetic_energy": "O 92%", "motion": "stretches V–O"}, {"frequency_cm-1": 909, "symmetry": "A′ (⊥ b)", "relative_intensity": 5, "raman_active": true, "kinetic_energy": "O 98%", "motion": "stretches V–O"}, {"frequency_cm-1": 941, "symmetry": "A″ (∥ b)", "relative_intensity": 0, "raman_active": true, "kinetic_energy": "O 90%", "motion": "stretches V–O"}, {"frequency_cm-1": 993, "symmetry": "A′ (⊥ b)", "relative_intensity": 0, "raman_active": true, "kinetic_energy": "O 87%", "motion": "stretches V–O"}, {"frequency_cm-1": 1018, "symmetry": "A″ (∥ b)", "relative_intensity": 0, "raman_active": true, "kinetic_energy": "O 78%, V 22%", "motion": "stretches V–O"}]}, "structure": {"cell": {"a": 14.614, "b": 7.177, "c": 10.494, "beta": 126.59}, "sites": [["Zr", "4a", 0, 0.2435, 0], ["V", "4a", 0.129, 0.4064, 0.8186], ["V", "4a", 0.2542, 0.0427, 0.7554], ["V", "4a", 0.3637, 0.3983, 0.6741], ["O", "4a", 0.0266, 0.3528, 0.8423], ["O", "4a", 0.0914, 0.4563, 0.1613], ["O", "4a", 0.145, 0.0805, 0.1013], ["O", "4a", 0.2009, 0.1934, 0.822], ["O", "4a", 0.2461, 0.4896, 0.5034], ["O", "4a", 0.3241, 0.1718, 0.6957], ["O", "4a", 0.3489, 0.1059, 0.3998], ["O", "4a", 0.4028, 0.4698, 0.3316], ["O", "4a", 0.4698, 0.3779, 0.655]], "relaxed_in": "r²SCAN+U (U = 1 eV on V)", "starting_structure": "a calculated one from the Alexandria database"}, "ground_state": {"method": "r²SCAN+U", "program": "dft", "energy_above_hull_meV_per_atom": 50, "magnetic_order": "ferromagnetic", "kind_of_order_is_decided_in_this_method": false}, "notes_on_the_results": {"notes": ["The second strongest line, at 722 cm⁻¹, is 96% as strong as the strongest, so a small error could make them change places.", "The Born charges, as means over directions and each element's atoms, are 7.67 for Zr, 4.28 for V and −2.28 for O. A line's dipole needn't follow from the mean Born charges, since their principal values run from 1.33 to 6.31 for V and from −6.72 to −0.23 for O.", "The remaining notes are on the crystal's structure and ground state.", "The magnetic order is undecided, since the lowest states are too close to rank with confidence."]}, "run_times": {"this_property": ["r²SCAN+U finite-difference Γ-point phonons with their ground state (26 atoms, 96 k-points, spin-polarised): 2.0 h on 16 vCPUs (AMD EPYC).", "r²SCAN+U single point with Berry-phase polarisation, 79 runs (26 atoms, 6×6×6 k-mesh, spin-polarised): 5.9 to 17 min each on 16 vCPUs (AMD EPYC), summing to 13 h.", "HSE06 single point (26 atoms, 24 k-points, spin-polarised): 9.6 min on 16 vCPUs (AMD EPYC).", "HSE06 DFPT permittivity and Born charges with their ground state (26 atoms, 24 k-points, spin-polarised): 2.1 h on 32 vCPUs (AMD EPYC).", "Together these used 308 vCPU-hours."]}}